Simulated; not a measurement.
{"formula": "SrGa2P2", "space_group": "R-3m", "property": "Seebeck coefficient against doping and temperature", "of": {"carriers": "holes"}, "method": {"name": "Boltzmann equation at a constant relaxation time, on r²SCAN's bands with spin–orbit coupling", "program": "The DFT code and BoltzTraP2 26.3.1", "known_error": "In our tests on 18 doped crystals with gaps under 1 eV in r²SCAN, it missed 76 measured coefficients by 24 μV/K in the median, and nine in ten by under 100. Our checks add no k-points between the lines that a note describes, so a value can occasionally be off by several times what they show, above all where many bands cross near an edge, as in a supercell."}, "notes": ["Each mass is that of one parabolic band with as many holes and the same conductivity or Seebeck coefficient. Those are of the holes alone, and count the undoped crystal's own among them.", "The values without an axis are for grains of all orientations side by side.", "While one sign of carrier conducts, the coefficient depends on how the relaxation time changes with energy, and not on its length. The second set of values has scattering in proportion to the density of states, which in doped crystals missed measurements by more, nearly always falling short, and sometimes had the wrong sign.", "The highest power factor is sought among the dopings of 10¹⁷ to 10²¹ per cm³ that give the coefficient the carriers' own sign, and leave the Fermi level within 0.5 eV of the gap.", "Doping only moves the Fermi level in the static crystal's bands, which is crude at 10²¹ per cm³. Phonon drag and polarons are left out, and whether the crystal can be so doped or so heated isn't calculated."], "caution": "Some of these results are doubtful; see the notes after them.", "values": {"net_doping_per_cm3": [1e+18, 1e+19, 1e+20, 1e+21], "seebeck_coefficient_microvolt_per_K": {"300 K": [286, 119, 36, null], "600 K": [122, 188, 72, null], "900 K": [16, 122, 104, null]}, "seebeck_coefficient_with_scattering_by_density_of_states_microvolt_per_K": {"300 K": [234, 74, 10, null], "600 K": [244, 136, 24, null], "900 K": [178, 152, 43, null]}, "seebeck_coefficient_by_axis_microvolt_per_K": {"a": {"300 K": [288, 122, 39, null], "600 K": [-83, 178, 77, null], "900 K": [-173, -4, 110, null]}, "c": {"300 K": [285, 117, 34, null], "600 K": [291, 193, 69, null], "900 K": [230, 213, 101, null]}}, "conductivity_over_relaxation_time_1e18_per_ohm_m_s": {"300 K": [0.17, 1.5, 11, null], "600 K": [0.39, 1.4, 10, null], "900 K": [1.5, 2.0, 10, null]}, "conductivity_over_relaxation_time_by_axis_1e18_per_ohm_m_s": {"a": {"300 K": [0.079, 0.74, 5.7, null], "600 K": [0.27, 0.71, 5.6, null], "900 K": [1.2, 1.2, 5.4, null]}, "c": {"300 K": [0.35, 3.1, 21, null], "600 K": [0.65, 2.9, 20, null], "900 K": [2.2, 3.5, 19, null]}}, "undoped_seebeck_coefficient_microvolt_per_K": {"300 K": 136, "600 K": 32, "900 K": -1}, "undoped_seebeck_coefficient_with_scattering_by_density_of_states_microvolt_per_K": {"300 K": 495, "600 K": 257, "900 K": 180}, "undoped_seebeck_coefficient_by_axis_microvolt_per_K": {"a": {"300 K": -229, "600 K": -203, "900 K": -192}, "c": {"300 K": 507, "600 K": 294, "900 K": 230}}, "undoped_conductivity_over_relaxation_time_1e18_per_ohm_m_s": {"300 K": 0.0075, "600 K": 0.34, "900 K": 1.5}, "undoped_conductivity_over_relaxation_time_by_axis_1e18_per_ohm_m_s": {"a": {"300 K": 0.0057, "600 K": 0.27, "900 K": 1.2}, "c": {"300 K": 0.011, "600 K": 0.49, "900 K": 2.0}}, "undoped_carriers_of_each_sign_per_cm3": {"300 K": 3e+16, "600 K": 1.6e+18, "900 K": 7.7e+18}, "fermi_level_below_the_valence_band_top_eV": {"300 K": [-0.02, 0.07, 0.3, null], "600 K": [-0.06, 0.04, 0.29, null], "900 K": [-0.03, 0.02, 0.27, null]}, "conductivity_mass_in_electron_masses": {"300 K": [0.17, 0.18, 0.26, null], "600 K": [0.19, 0.2, 0.27, null], "900 K": [0.22, 0.23, 0.28, null]}, "seebeck_mass_in_electron_masses": {"300 K": [0.2, 0.21, 0.26, null], "600 K": [0.21, 0.22, 0.27, null], "900 K": [0.23, 0.24, 0.28, null]}, "highest_power_factor_over_relaxation_time_1e10_W_per_m_K2_s": {"300 K": 2.2, "600 K": 6.0, "900 K": 11}, "doping_at_that_power_factor_per_cm3": {"300 K": 7e+18, "600 K": 3e+19, "900 K": 1e+20}, "seebeck_coefficient_at_that_power_factor_microvolt_per_K": {"300 K": 137, "600 K": 125, "900 K": 106}, "gap_of_these_bands_eV": 0.3}, "structure": {"cell": {"a": 3.919, "c": 25.236}, "sites": [["Sr", "3a", 0, 0, 0], ["Ga", "6c", 0, 0, 0.4518], ["P", "6c", 0, 0, 0.2523]], "relaxed_in": "r²SCAN", "starting_structure": "a calculated one, made by putting other elements into a structure from the Materials Project or the Crystallography Open Database and relaxing it with the learned potential PET-OMat"}, "ground_state": {"method": "r²SCAN", "program": "dft", "energy_above_hull_meV_per_atom": 12, "magnetic_order": "none"}, "notes_on_the_results": {"notes": ["The undoped crystal's own electrons and holes change the coefficient by 10 μV/K or more up to 10¹⁸ per cm³ at 600 K and up to 10¹⁹ at 900 K, and the second set's often at heavier doping and lower temperature too. Those values hang on the gap, and on giving electrons and holes the same relaxation time. r²SCAN usually makes a gap too narrow. HSE06 gives these bands a gap of 0.56 eV.", "The bands have a gap of 0.30 eV, against a gap of 0.30 eV without spin–orbit coupling.", "Within 0.3 eV of their top, the valence bands have maxima at the zone-boundary point k = (0, 0, 1.5) (one valley). Here k is in the reciprocal axes of the conventional cell. Valleys with a barrier of under 15 meV between them count as one. Where two bands cross, the interpolation can make the crossing look like a valley.", "The sums count the calculated bands' states within 1.2 eV of the band edges, with BoltzTraP2's limit on the Fermi function's argument (fd._FD_XMAX) set to 60. For the second set, our script finds the mean squared velocity at each energy in bins of 0.005 meV, on up to eight randomly shifted k-meshes.", "BoltzTraP2 interpolated the bands from 786 k-points that symmetry leaves distinct, and misses further points near the edges by about 1 meV. The crystal's lattice planes lie up to 8.4 Å apart, so each k-point near a band edge was put on a line of 12 across the zone, at right angles to those planes. As a check, the sums were repeated with lines of half as many, and with a Fourier series that is smoother from one line to the next, and on a coarser mesh of the interpolated bands, each time with other random shifts. That changes the given tables of Seebeck coefficients and conductivities by 2% or less, with a coefficient's size taken as at least 86 μV/K and at most 500.", "The undoped values hang on the gap, and the coefficient above all on the assumption that electrons and holes have the same relaxation time. At 900 K the two sets disagree even in its sign, so the bands alone don't settle it. At 300 K they hold only for a perfect crystal, since a real one's defects can outnumber so few carriers.", "A null Seebeck coefficient at one doping is where the Fermi level would lie over 0.5 eV beyond the gap, which wasn't calculated.", "The remaining notes are on the crystal's structure and ground state.", "The crystal lies 12 meV per atom above another structure of this formula, one built by analogy with a form of SrGa₂As₂, in space group P2/m.", "In r²SCAN, a gap as narrow as this crystal's is often half the real one, or less."]}, "run_times": {"this_property": ["r²SCAN+SOC single point with band energies, 3 runs (5 atoms, 200 k-points): from 6 s (bands at 49 k-points) to 13 s (bands at 156 k-points) on 16 vCPUs (Intel Xeon), summing to 31 s.", "r²SCAN+SOC single point with band energies (5 atoms, 200 k-points, bands at 18 k-points): 9 s on 4 vCPUs (Intel Xeon).", "r²SCAN+SOC single point with band energies, 2 runs (5 atoms, 200 k-points, bands at 238 k-points): 82 to 88 s each on 4 vCPUs (Intel Xeon).", "BoltzTraP2, band interpolation and Boltzmann transport, 4 runs (5 atoms, 4 bands): from 15 s to 54 s (both of those: 786 irreducible k-points) on 4 vCPUs (AMD EPYC), summing to 2.5 min.", "BoltzTraP2, band interpolation and search for valleys (5 atoms, 4 bands, 316 irreducible k-points): 15 s on 4 vCPUs (Intel Xeon).", "Together these used 31 vCPU-minutes."]}}